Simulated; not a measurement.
{"formula": "Cs3UCl8", "space_group": "P6_3mc", "property": "Bader charges", "method": {"name": "r²SCAN+U (U = 1 eV on uranium), with Bader's analysis of the density", "program": "our DFT code", "known_error": "In our tests on over 100 crystals, our DFT code's and VASP's mean charges of an element differed by 0.01 e in the median, and by about 0.3 e at most, in perchlorates, where our DFT code's match a calculation with all the electrons."}, "notes": ["Sites are numbered by element in the order of the structure's list, and are given only where an element's atoms differ by 0.05 e or more.", "A Bader charge is not an oxidation state: in a salt it's usually smaller, and in an alloy it also counts how the atoms share the space.", "Our own script averages the atoms' charges, and gives any maximum of the density on a bond between two like atoms of a non-metal or metalloid to those atoms.", "The values leave out spin–orbit coupling.", "The remaining notes are on the crystal's structure and ground state.", "The ground state's moments on uranium are the spins alone, without the orbital moments that spin–orbit coupling brings. The real moments on uranium, and their order, may be quite different, or they may vanish.", "In our tests on UO₂, CeO₂ and CeF₃, the gap in r²SCAN+U was about 1 to 3 eV too narrow (against the measured gaps in Chen and Kaltsoyannis, J. Phys. Chem. C 126, 11426, 2022; Lukens et al., Chemical Science, 2023; and Itoh et al., Journal of Luminescence, 2009).", "With spin–orbit coupling a gap in r²SCAN+U is usually too narrow, so it needn't be nearer the real one than the gap without.", "r²SCAN+U can choose the wrong magnetic order, or give one to a crystal that really has none."], "caution": "The crystal's structure or ground state is in some doubt; see the notes after the results.", "structure": {"cell": {"a": 10.355, "c": 8.931}, "sites": [["Cs", "6c", 0.1532, 0.8468, 0], ["U", "2b", "1/3", "2/3", 0.4264], ["Cl", "2a", 0, 0, 0.2512], ["Cl", "2b", "1/3", "2/3", 0.1107], ["Cl", "6c", 0.2205, 0.7795, 0.6068], ["Cl", "6c", 0.4712, 0.5288, 0.3352]], "relaxed_in": "r²SCAN+U (U = 1 eV on uranium)", "starting_structure": "a calculated one from the Alexandria database"}, "values": {"mean_charges_e": {"Cs": 0.88, "U": 2.56, "Cl": -0.65}, "charges_of_unlike_sites_e": {"Cl1": -0.86, "Cl2": -0.72, "Cl3": -0.6, "Cl4": -0.61}, "mean_basin_volumes_Å3": {"Cs": 39.4, "U": 17.4, "Cl": 33.6}}, "ground_state": {"method": "r²SCAN+U", "program": "our DFT code", "energy_above_hull_meV_per_atom": 21, "magnetic_order": "ferromagnetic", "kind_of_order_is_decided_in_this_method": false}, "notes_on_the_results": {"notes": ["The basins leave out 3% of the cell, where the density is under 0.001 electrons per bohr³.", "The remaining notes are on the crystal's structure and ground state.", "The magnetic order is undecided, since the lowest states are too close to rank with confidence. The spins lie 7.5 Å or more apart and hardly couple, so they would be paramagnetic at all but the lowest temperatures.", "The gap depends on the order: in r²SCAN+U and on the same k-points, another state, with opposed spins and no net moment, has a gap that is 0.08 eV wider."]}, "run_times": {"this_property": ["Our DFT code, r²SCAN+U single point with Bader charges (24 atoms, 80 k-points, spin-polarised): 95 s on 16 vCPUs (Intel Xeon)."]}}